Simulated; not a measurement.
{"formula": "Ba2YWO6", "space_group": "C2/m", "property": "effective masses", "method": {"name": "r²SCAN+U without spin–orbit coupling or phonons, as the bare bands' conductivity masses, averaged over each edge's carriers at 300 K", "program": "The DFT code and BoltzTraP2 26.3.1"}, "notes": ["A carrier's mass is the harmonic mean over directions.", "The distance to the next band is the least at one k-point, among the states within 0.1 eV of the edge.", "Spin–orbit coupling on its heavy atoms can change the masses markedly.", "The moments are held in their order, which a real crystal may have lost at 300 K. Another order, even of nearly the same energy, can halve or double a heavy mass.", "Values are capped at 50 mₑ. A heavier mass is only rough, and the interpolation's noise can make it far too light.", "These masses can depend strongly on the U, and with the same U two codes differed by a quarter in one of our tests. Real carriers in such a crystal may hop as small polarons, which are left out.", "The remaining notes are on the crystal's structure and ground state.", "The gap in r²SCAN+U may be too narrow, but a U on Mo or W can also open a gap in a crystal that is really a metal.", "The magnetic orders were compared without spin–orbit coupling, which is strong on W, and can change which is lowest.", "r²SCAN+U can choose the wrong magnetic order, or give one to a crystal that really has none.", "A U can give moments to a compound with one d electron that really has none, as it does the metal SrVO₃, and VO₂, whose ions really pair."], "caution": "Some of these results are doubtful; see the notes after them.", "structure": {"cell": {"a": 8.467, "b": 8.5, "c": 5.923, "beta": 135.49}, "sites": [["Ba", "4g", 0, 0.2512, 0], ["Y", "2c", 0, 0, 0.5], ["W", "2d", 0, 0.5, 0.5], ["O", "4h", 0, 0.2623, 0.5], ["O", "4i", 0.2496, 0, 0.04], ["O", "4i", 0.2832, 0, 0.5416]], "relaxed_in": "r²SCAN+U (U = 3 eV on W)", "starting_structure": "a calculated one from the Alexandria database"}, "values": {"electron_mass_mₑ": 0.79, "electron_masses_by_direction_mₑ": {"at 7° from the normal to the ab plane": 0.52, "at 7° from a": 0.54, "along b": "over 50"}, "electron_density_of_states_mass_mₑ": 1.9, "effective_density_of_conduction_states_at_300_K_per_cm3": 6.3e+19, "distance_to_the_next_conduction_band_of_its_spin_eV": 0.11, "hole_mass_mₑ": 4.2, "hole_masses_by_direction_mₑ": {"along b": 2.9, "at 18° from a": 3.2, "at 18° from the normal to the ab plane": 22}, "hole_density_of_states_mass_mₑ": 7.1, "effective_density_of_valence_states_at_300_K_per_cm3": 4.7e+20, "distance_to_the_next_valence_band_of_its_spin_eV": 2.29}, "ground_state": {"method": "r²SCAN+U", "program": "dft", "energy_above_hull_meV_per_atom": 0, "magnetic_order": "antiferromagnetic"}, "notes_on_the_results": {"notes": ["Electrons: 0.52 mₑ at 7° from the normal to the ab plane, 0.54 at 7° from a and 60 along b, with a harmonic mean of 0.79. Their density-of-states mass, with all bands and valleys, is 1.86 mₑ. At the edge's own wavevector, the next band of its spin lies 0.39 eV higher. Among the states within 0.1 eV of the edge, that vertical distance falls to about 0.11 eV.", "The magnetic cell is twice as large as the crystal's primitive cell. That folds the bands, so the next band can be the same one, brought from another wavevector.", "The remaining notes are on the crystal's structure and ground state.", "The lowest calculated mixture of competing phases rests on the fitted energy of W, with which that metal's compounds are usually off by 0.1 eV for each of its atoms, and seldom by over 0.3. Alloys and other metal-rich compounds of W are left out in r²SCAN+U, and one of them might lower the mixture."], "on_the_method": {"known_error": "We have no test on magnets or on bands as narrow as its holes', whose masses depend strongly on the functional and the U, and whose real carriers often hop as small polarons."}}, "run_times": {"this_property": ["r²SCAN+U single point with band energies, 6 runs (20 atoms, 150 k-points, spin-polarised): from 25 s (bands at 1 k-point) to 97 s (bands at 262 k-points) on 16 vCPUs (AMD EPYC), summing to 6.8 min.", "BoltzTraP2, band interpolation and Boltzmann transport (20 atoms, 8 bands, 623 irreducible k-points): 7 s on 4 vCPUs (Intel Xeon).", "Together these used 1.8 vCPU-hours."]}}